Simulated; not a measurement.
{"formula": "CaInBi", "space_group": "Cmcm", "property": "electric field gradients and quadrupole couplings", "method": {"name": "r²SCAN+rVV10", "program": "dft", "known_error": "In our tests on 74 crystals, 83 quadrupole couplings of various elements lay typically 10% from the measured ones, and within 25% four times in five, though small ones can be far off."}, "notes": ["The gradients are for atoms at rest. Vzz is the tensor's principal value of largest size. A coupling is the size of eQVzz/h, for the isotope's tabulated quadrupole moment Q (Stone, IAEA, INDC(NDS)-0833, 2021, and for Bi arXiv:2503.19488). The gradients are calculated with harder PAW data than usual, which can change the gradients at elements other than Bi by about a tenth.", "Spin–orbit coupling is left out, which can move the gradients at and beside In and Bi. In our tests it moved some heavy elements' by next to nothing, and Bi's in Bi₂Se₃ by over half."], "caution": "Some of these results are doubtful; see the notes after them.", "values": {"sites": {"Ca": {"Vzz_1e21_V_per_m2": 0.72, "asymmetry": 0.38, "isotope": "43Ca", "quadrupole_coupling_size_MHz": 0.712, "highest_NQR_line_MHz": 0.15}, "In": {"Vzz_1e21_V_per_m2": 15.5, "asymmetry": 0.79, "isotope": "115In", "quadrupole_coupling_size_MHz": 289, "highest_NQR_line_MHz": 45.7}, "Bi": {"Vzz_1e21_V_per_m2": -40.3, "asymmetry": 0.07, "Vzz_axis": "along c", "isotope": "209Bi", "quadrupole_coupling_size_MHz": 411, "highest_NQR_line_MHz": 68.5}}}, "structure": {"cell": {"a": 4.358, "b": 17.649, "c": 5.011}, "sites": [["Ca", "4c", 0, 0.1645, 0.25], ["In", "4c", 0, 0.9637, 0.25], ["Bi", "4c", 0, 0.3477, 0.25]], "relaxed_in": "r²SCAN+rVV10", "starting_structure": "a guess, made by putting other elements into another crystal's structure, and relaxing or resizing it with learned potentials"}, "ground_state": {"method": "r²SCAN+rVV10", "program": "dft", "energy_above_hull_meV_per_atom": 0, "magnetic_order": "none"}, "notes_on_the_results": {"notes": ["By Löwdin's projections, Bi's p orbital along the axis of Vzz holds 1.48 electrons, and the two across it 1.20 each on average. These counts move charge from anions to cations, so they compare only between sites with like neighbours, and to about 0.03 electron. In our tests such counts followed large changes of a gradient, but not always those of about 10%.", "At Ca and In, a coarser mesh of k-points may change the gradient by up to a quarter, or by 0.04 × 10²¹ V/m² where it is small.", "The remaining notes are on the crystal's structure and ground state.", "Spin–orbit coupling takes the ground state's density of states at the Fermi level from 0.06 to 0.08 per eV per atom."]}, "run_times": {"this_property": ["r²SCAN+rVV10 single point with electric field gradients, 2 runs (6 atoms, 800 eV cutoff): 28 s (1,080 k-points) and 41 s (2,000 k-points) on 16 vCPUs (AMD EPYC).", "r²SCAN+rVV10 single point (6 atoms, 450 k-points): 20 s on 4 vCPUs (AMD EPYC).", "Together these used 20 vCPU-minutes."]}}